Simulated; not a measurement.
{"formula": "MnAlTe4", "space_group": "P2/m", "property": "relaxed structure and formation energy", "method": {"name": "r²SCAN+rVV10", "program": "dft", "known_error": "On layered crystals in our tests, it missed measured formation enthalpies by 0.08 eV per atom and volumes by 1.9% on average. Its competing phases and elements may have used any of our builds. Put on one zero, their energies agreed within 0.13 meV per atom in nine of ten, but about one magnetic run in fifty ended in another state."}, "notes": ["A learned potential took the relaxation's first steps, and DFT finished it. No distortion of lower symmetry was looked for, except any that an order of spins or orbitals brings, so the crystal may be unstable against one.", "The values with spin–orbit coupling rest on a further run, with no atom moved and the spins started along c. All the others leave it out.", "The hull is built from a list of measured and predicted phases of these elements, in the same method. Most of those were relaxed by a learned potential and then loosely by DFT, which in a few left the potential's cell as it was.", "In our tests the cohesive energies of 22 transition metals missed by 0.4 eV per atom on average, and a compound carries its elements' errors in proportion.", "The states at the Fermi level are averaged over about 0.1 eV.", "A label such as Te1 counts that element's sites, in the structure's order.", "The formation energy is relative to antiferromagnetic δ-Mn (lower in r²SCAN+rVV10 than its usual form), fcc Al and trigonal Te.", "Our list of phases has no other structure of this formula, so none was compared.", "r²SCAN+rVV10 can give a metal moments that are too large, or that the real one lacks, and can choose the wrong order."], "caution": "Some of these results are doubtful; see the notes after them.", "structure": {"cell": {"a": 6.018, "b": 3.909, "c": 6.833, "beta": 90.7}, "sites": [["Mn", "1a", 0, 0, 0], ["Al", "1f", 0, 0.5, 0.5], ["Te", "2m", 0.2589, 0, 0.678], ["Te", "2n", 0.25, 0.5, 0.1633]], "relaxed_in": "r²SCAN+rVV10", "before_relaxation": {"source": "a calculated one from the Alexandria database", "space_group": "P2/m", "cell": {"a": 6.218, "b": 3.843, "c": 6.884, "beta": 90.18}, "sites": [["Mn", "1a", 0, 0, 0], ["Al", "1f", 0, 0.5, 0.5], ["Te", "2m", 0.253, 0, 0.6826], ["Te", "2n", 0.2449, 0.5, 0.1597]]}}, "values": {"formation_energy_eV_per_atom": -0.352, "energy_above_hull_meV_per_atom": 74, "cohesive_energy_eV_per_atom": 3.22, "band_gap_eV": 0.0, "states_at_fermi_level_per_eV_per_atom": 0.44, "unenhanced_sommerfeld_coefficient_mJ_per_K2_per_mol_of_atoms": 1.04, "density_g_per_cm3": 6.12, "volume_Å3_per_atom": 26.79, "magnetic_order": "antiferromagnetic", "kind_of_order_is_decided_in_this_method": false, "net_moment_μB_per_formula_unit": 0.0, "formation_energy_with_spin_orbit_eV_per_atom": -0.357, "band_gap_with_spin_orbit_eV": 0.0, "states_at_fermi_level_with_spin_orbit_per_eV_per_atom": 0.41, "dimensions_of_bonding": 2, "is_polar": false, "nearest_neighbours_Å": {"Mn–Te": 2.7, "Al–Te": 2.76}, "neighbours": {"Mn": "6 Te (4 at 2.70 and 2 at 2.71 Å) [MnTe₆ octahedron]", "Al": "6 Te (2 at 2.76 and 4 at 2.77 Å) [AlTe₆ octahedron, angles 87 to 93°]", "Te1": "1 Mn at 2.71 Å and 2 Al at 2.77 Å", "Te2": "2 Mn at 2.70 Å and 1 Al at 2.76 Å"}, "shortest_distances_of_other_pairs_Å": {"Mn–Mn": 3.91, "Al–Al": 3.91, "Mn–Al": 3.94}, "lowest_mixture_of_other_formulas": [{"formula": "MnTe2", "space_group": "P-3m1", "share_of_atoms": 0.417, "formation_energy_eV_per_atom": -0.41, "structure_is_by_analogy": true}, {"formula": "Al2Te5", "space_group": "C2/m", "share_of_atoms": 0.389, "formation_energy_eV_per_atom": -0.384, "structure_is_from": "the Materials Project"}, {"formula": "MnAl2Te4", "space_group": "I-4", "share_of_atoms": 0.194, "formation_energy_eV_per_atom": -0.549, "structure_is_by_analogy": true}], "energy_above_that_mixture_meV_per_atom": 74}, "notes_on_the_results": {"notes": ["Through its 6 Te, Mn shares edges with 2 Mn and 4 Al. Through its 6 Te, Al shares edges with 4 Mn and 2 Al.", "The strongest bonds, judged by their lengths, form layers, and the shortest contact between those is Te–Te at 3.70 Å.", "The MnTe₂ in the mixture lies 5 meV per atom below a measured form, which is in space group Pa-3 (COD 1011352).", "The magnetic order is undecided, since the lowest states are too close to rank with confidence.", "In its magnetic order, a distortion shifts atoms by up to 0.03 Å, which is averaged out in the structure that is given."]}, "run_times": {"relaxation_and_ground_state": ["The learned potential PET-OMat, first guess at the structure, which DFT may not use (6 atoms): 8 s on 4 vCPUs (AMD EPYC).", "r²SCAN+rVV10 single point (6 atoms, 60 k-points, spin-polarised): 10 s on 4 vCPUs (AMD EPYC).", "r²SCAN+rVV10 single point, 15 runs (spin-polarised, light settings): from 8 s (6 atoms, 320 k-points) to 23 s (24 atoms, 70 k-points) on 16 vCPUs (AMD EPYC), summing to 2.9 min.", "r²SCAN+rVV10 relaxation, 6 runs (spin-polarised): from 24 s (12 atoms, 120 k-points, 7 steps) to 91 s (24 atoms, 140 k-points, 7 steps) on 16 vCPUs (AMD EPYC), summing to 5.0 min.", "r²SCAN+rVV10 single point with band energies (24 atoms, 140 k-points, bands at 113 k-points, spin-polarised): 1.7 min on 16 vCPUs (AMD EPYC).", "r²SCAN+rVV10 single point with density of states (24 atoms, 32 k-points, 256-point k-mesh for the density of states, spin-polarised): 56 s on 16 vCPUs (AMD EPYC).", "r²SCAN+rVV10+SOC single point with density of states (24 atoms, 32 k-points, 256-point k-mesh for the density of states): 3.0 min on 16 vCPUs (AMD EPYC).", "Together these used 3.6 vCPU-hours."]}}